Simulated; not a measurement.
{"material": "amorphous MgAl₂O₄", "defect": "Rh in place of Mg", "method": "These results are calculated by density functional theory, in the hybrid HSE06 unless a key names another functional. The film is modelled by 6 periodic cells, with no surface, which were chosen from 8 for a low energy and a wide gap. First the learned potential PET-MAD-S 1.6 quenched them from the melt at about 60 K/ps, with springs to keep hot anions from pairing. r²SCAN then aged each by keeping whichever of over 100 local disturbances lowered it, and r²SCAN+rVV10 relaxed it to zero stress. Plain r²SCAN then relaxed its atoms once more. Each site is a random Mg atom of a cell. The film only relaxes about the defect, and isn't melted or annealed with it, so an impurity that was there during growth may be bonded otherwise. Our plane-wave PAW DFT code relaxed each charge at fixed volume and spin, first in r²SCAN (500 eV) from distorted starts and from the neighbouring charges' structures, and then in HSE06 (450 eV) from the best of those, at the k-point (¼, ¼, ¼), with Γ too for the band edges. Spin–orbit coupling and zero-point motion are left out. Charged cells have Kumagai and Oba's correction, and vertical levels that of Gake et al., both in our own code, with the film's dielectric constants from perturbation theory in r²SCAN, at Γ in one to three of its cells.", "known_error": "In our tests, mostly on vacancies, H and main-group guests in oxides and nitrides, a site's thermodynamic level in HSE06 moved by 0.05 eV in VASP at the same structures (root mean square), by 0.2 in a cell four times as large, and by 0.2 with 60% more starts, which moved a mean of six sites by 0.1. Most hardly moved, and a few by 1 eV or more. Those starts moved HSE06's vertical levels by 0.4 eV, and formation energies in both HSE06 and r²SCAN by 0.2, apart from two sites in Si₃N₄. Where we compared them, HSE06's gaps of such cells lay from about 1.5 eV under measured ones (SiO₂ and AlN) to about 1 over (Nb₂O₅), so whether a level near an edge is in a real film's gap isn't settled.", "check_against_measurements": "In HSE06, eleven vertical levels in amorphous oxides were 0.9 eV from measured absorption, photoemission and detrapping energies (root mean square), which misses our bar of 0.6, though an absorption also has the attraction that these leave out. The error in a change was 1.2 eV, against 2.1 for predicting none. HSE06's thermodynamic levels in two silicate glasses failed against redox potentials in melts: under 80% of pairs were in order, and changes were worse than predicting none. A melt compensates each charge and these cells don't, and the errors follow the defect's charge, by about 1 eV for each unit.", "definitions": "A level is the Fermi level at which two relaxed charges are equal in energy, whatever barrier lies between them. A vertical level keeps the atoms of its first charge, and has no attraction between electron and hole. Each method's edges are its own highest filled and lowest empty levels of the same cell with nothing added. They can be tail states, and they and the film's own traps can lie on the miscoordinated atoms that a fast quench leaves. U is the level at which a charge gains an electron less that at which it loses one. It is given only at sites where every carrier is on or beside the defect, and the spin on the Rh changes in both steps with no bond between anions made or broken, so its mean needn't be the difference of the mean levels. A carrier counts as spread if under about half of it lies in a sphere of 15 atoms' volume. So small a cell can't hold a shallow, hydrogen-like state. A state with no unpaired electron is spin-restricted. Each method has its own state of each charge, which is the lowest that it found, except that one with a spread carrier has to be 0.7 eV lower to count, and one with a carrier trapped elsewhere 0.5 eV. Charges that weren't tried can be lower, as the film itself can trap further carriers. A bond is any contact within 0.45 Å of the covalent radii's sum that no third atom bridges at over 80°. Formation energies have the Fermi level at the method's own valence edge, and exchange atoms with fcc Rh and hcp Mg. They leave out what the glass itself gained, where undoing the defect shows a gain. If the Rh held all the change, its formal valence would be the charge plus 2. An atom's spin or share is that in its Voronoi cell.", "charges_tried": ["+2", "+1", "0", "−1"], "site": "6 of 6", "place_angstrom": [2.75, 2.63, 2.42], "bonds_of_the_Mg_that_was_there_in_r2scan": "O at 1.91, O at 2.02, O at 2.04, O at 2.12, O at 2.20 Å", "the_host_cells_atoms_by_number_of_bonds_in_r2scan": {"Al": {"4": 23, "5": 6, "6": 1}, "Mg": {"4": 3, "5": 10, "6": 2}, "O": {"2": 1, "3": 36, "4": 23}}, "structure_before_relaxing_made_from_the_r2scan_host": {"lattice_angstrom": [[10.777, 0.455, 0.009], [0.46, 10.719, 0.26], [0.009, 0.255, 10.437]], "positions_angstrom": {"Al1": [5.58, 5.84, 9.17], "Al2": [3.42, 5.68, 2.55], "Al3": [3.19, 7.6, 10.4], "Al4": [10.91, 7.43, 4.45], "Al5": [8.45, 6.9, 9.33], "Al6": [9.54, 1.16, 0.2], "Al7": [2.92, 4.73, 9.94], "Al8": [7.82, 10.44, 2.09], "Al9": [3.44, 0.63, 5.79], "Al10": [1.06, 5.34, 6.93], "Al11": [5.1, 0.59, 8.4], "Al12": [5.46, 10.96, 3.28], "Al13": [1.21, 2.28, 7.05], "Al14": [6.69, 5.85, 2.71], "Al15": [5.14, 2.85, 4.36], "Al16": [1.05, 9.65, 5.52], "Al17": [4.01, 3.77, 7.15], "Al18": [10.53, 1.83, 4.26], "Al19": [8.96, 7.82, 1.98], "Al20": [1.14, 8.8, 1.33], "Al21": [8.56, 9.92, 9.48], "Al22": [2.88, 5.2, 4.97], "Al23": [10.39, 8.37, 7.39], "Al24": [2.62, 1.91, 9.52], "Al25": [9.21, 4.4, 7.42], "Al26": [1.63, 0.43, 1.91], "Al27": [6.62, 8.29, 3.85], "Al28": [11.25, 3.87, 10.9], "Al29": [7.09, 1.99, 6.51], "Al30": [5.28, 3.91, 1.31], "Mg31": [6.42, 8.4, 0.44], "Mg32": [6.76, 9.64, 7.0], "Mg33": [8.61, 10.13, 4.85], "Mg34": [3.24, 8.6, 4.04], "Mg35": [9.54, 4.7, 3.35], "Mg36": [6.44, 4.97, 5.8], "Mg37": [7.59, 2.41, 3.0], "Mg38": [1.14, 10.15, 9.04], "Mg39": [9.51, 1.0, 7.07], "Mg40": [8.37, 6.99, 5.31], "Mg41": [8.75, 4.52, 0.59], "Mg42": [4.3, 10.02, 1.06], "Mg43": [0.45, 5.89, 0.9], "Mg44": [6.89, 3.56, 8.7], "O45": [10.46, 10.87, 4.7], "O46": [2.54, 9.39, 2.22], "O47": [1.3, 1.29, 8.51], "O48": [1.77, 8.66, 10.11], "O49": [1.33, 8.23, 4.53], "O50": [3.48, 6.61, 4.06], "O51": [3.31, 3.4, 8.81], "O52": [2.79, 4.26, 3.44], "O53": [5.02, 10.57, 7.17], "O54": [6.17, 4.46, 10.26], "O55": [7.74, 4.51, 2.29], "O56": [11.22, 9.96, 7.28], "O57": [10.61, 4.61, 1.73], "O58": [6.79, 0.56, 3.42], "O59": [9.0, 8.45, 8.53], "O60": [0.23, 3.79, 7.29], "O61": [2.77, 5.04, 6.8], "O62": [7.05, 7.43, 2.1], "O63": [9.5, 6.68, 3.57], "O64": [8.37, 9.09, 3.19], "O65": [1.2, 4.74, 10.0], "O66": [4.53, 8.32, 0.25], "O67": [2.71, 10.2, 5.5], "O68": [9.26, 2.89, 3.88], "O69": [8.2, 11.1, 6.63], "O70": [6.72, 2.97, 5.14], "O71": [2.91, 2.23, 6.52], "O72": [7.25, 8.64, 5.49], "O73": [3.59, 3.76, 0.94], "O74": [3.87, 0.73, 9.61], "O75": [3.85, 6.18, 9.47], "O76": [6.9, 10.19, 9.01], "O77": [8.41, 9.19, 0.7], "O78": [9.37, 0.44, 9.09], "O79": [1.0, 5.57, 5.15], "O80": [8.39, 5.31, 6.21], "O81": [0.62, 10.52, 1.11], "O82": [8.37, 2.8, 7.48], "O83": [9.88, 8.12, 5.76], "O84": [5.13, 9.24, 3.8], "O85": [0.14, 1.45, 6.0], "O86": [4.4, 1.28, 4.47], "O87": [6.14, 10.24, 1.61], "O88": [1.12, 1.51, 3.17], "O89": [9.79, 3.11, 10.33], "O90": [4.51, 4.16, 5.38], "O91": [5.55, 2.85, 2.65], "O92": [8.17, 1.18, 1.26], "O93": [6.62, 6.41, 4.37], "O94": [2.45, 6.37, 1.26], "O95": [9.14, 6.56, 0.51], "O96": [6.7, 7.16, 9.39], "O97": [1.72, 1.91, 0.62], "O98": [0.48, 6.57, 7.94], "O99": [3.46, 0.77, 2.1], "O100": [5.12, 5.5, 2.06], "O101": [5.79, 2.13, 7.78], "O102": [8.58, 5.16, 8.91], "O103": [5.59, 4.83, 7.69], "O104": [10.78, 8.09, 1.86], "Rh105": [2.75, 2.63, 2.42]}}, "gap_in_hse06_ev": 5.0, "gap_in_r2scan_ev": 3.91, "levels": [{"charges": "+2/+1", "above_valence_edge_in_hse06_ev": 0.44, "below_conduction_edge_in_hse06_ev": 4.56, "above_valence_edge_in_r2scan_ev": -0.08}, {"charges": "+1/0", "above_valence_edge_in_hse06_ev": 2.48, "below_conduction_edge_in_hse06_ev": 2.53, "above_valence_edge_in_r2scan_ev": 1.79}, {"charges": "0/−1", "above_valence_edge_in_hse06_ev": 3.94, "below_conduction_edge_in_hse06_ev": 1.06, "above_valence_edge_in_r2scan_ev": 3.04}], "vertical_levels": [{"from_charge": "+2", "to_charge": "+1", "above_valence_edge_in_hse06_ev": 1.57, "below_conduction_edge_in_hse06_ev": 3.43}, {"from_charge": "+1", "to_charge": "+2", "above_valence_edge_in_hse06_ev": -0.55, "below_conduction_edge_in_hse06_ev": 5.55, "notes_on_hse06": ["Here it lies within the valence band."]}, {"from_charge": "+1", "to_charge": "0", "above_valence_edge_in_hse06_ev": 4.45, "below_conduction_edge_in_hse06_ev": 0.56}, {"from_charge": "0", "to_charge": "+1", "above_valence_edge_in_hse06_ev": 0.55, "below_conduction_edge_in_hse06_ev": 4.45}, {"from_charge": "0", "to_charge": "−1", "above_valence_edge_in_hse06_ev": 5.23, "below_conduction_edge_in_hse06_ev": -0.22, "notes_on_hse06": ["Here it lies within the conduction band."]}, {"from_charge": "−1", "to_charge": "0", "above_valence_edge_in_hse06_ev": 2.19, "below_conduction_edge_in_hse06_ev": 2.81}], "u_by_charge_in_hse06_ev": {"+1": 2.04, "0": 1.46}, "gained_by_the_glass_itself_in_hse06_ev": 0.14, "gained_by_the_glass_itself_in_r2scan_ev": 0.15, "states_in_hse06": [{"charge": "+2", "unpaired_electrons": 1, "carriers": "on or beside the defect", "lowest_of_the_charges_tried_at_fermi_levels": "below 0.44 eV", "formation_energy_in_r2scan_ev": 4.22, "correction_included_in_hse06_ev": 1.32, "bonds_of_the_added_Rh": "O at 1.91, O at 1.92, O at 1.96, O at 2.05, O at 2.10, O at 2.13 Å", "atoms_with_most_spin": [{"atom": "Rh105", "spin": 0.65}, {"atom": "O97", "spin": 0.14, "from_the_added_atom_angstrom": 1.9, "bonds": "Al at 1.78, Al at 1.79, Rh at 1.92 Å"}, {"atom": "O88", "spin": 0.12, "from_the_added_atom_angstrom": 1.9, "bonds": "Al at 1.76, Al at 1.81, Rh at 1.91 Å"}], "other_minima": [{"uncorrected_energy_over_this_in_hse06_ev": 1.04, "unpaired_electrons": 3}], "unpaired_electrons_tried_in_either_method": [1, 3, 5], "starts": {"HSE06": 2, "r²SCAN": 21}, "largest_force_ev_per_angstrom": 0.005, "relaxed_positions_of_atoms_that_moved_over_0.15_angstrom": {"Al2": [3.53, 5.39, 2.45], "Al4": [11.01, 7.5, 4.24], "Al5": [8.6, 6.93, 9.37], "Al10": [0.93, 5.29, 6.78], "Al12": [5.65, 11.06, 3.36], "Al15": [4.97, 2.95, 4.25], "Al20": [1.15, 8.95, 1.49], "Al26": [2.21, 0.14, 3.2], "Al28": [11.19, 4.03, 10.78], "Al29": [7.01, 2.01, 6.34], "Al30": [5.31, 3.73, 1.29], "Mg34": [3.38, 8.24, 3.98], "Mg35": [9.7, 4.67, 3.23], "Mg38": [1.0, 10.15, 9.28], "Mg41": [8.32, 4.39, 0.38], "Mg42": [4.29, 10.18, 1.12], "Mg43": [0.6, 6.05, 0.94], "Mg44": [6.72, 3.43, 8.58], "O45": [10.62, 10.79, 4.54], "O46": [2.55, 9.42, 2.48], "O48": [1.73, 8.56, 10.31], "O49": [1.57, 8.13, 4.78], "O50": [3.49, 6.33, 3.92], "O52": [3.11, 3.84, 3.51], "O53": [4.9, 10.46, 7.21], "O54": [6.23, 4.32, 10.25], "O57": [11.39, 4.45, 1.99], "O58": [6.94, 0.52, 3.49], "O65": [1.15, 4.92, 9.94], "O66": [4.51, 8.43, 0.38], "O67": [2.69, 10.46, 5.22], "O70": [6.63, 3.05, 5.01], "O78": [9.21, 0.56, 9.05], "O79": [1.0, 5.5, 4.97], "O81": [0.53, 10.43, 0.83], "O82": [8.25, 2.85, 7.41], "O83": [9.93, 8.26, 5.59], "O86": [4.52, 1.27, 4.58], "O89": [9.71, 3.23, 10.47], "O91": [5.6, 2.65, 2.59], "O94": [2.56, 6.26, 1.28], "O95": [9.35, 6.53, 0.56], "O96": [6.81, 7.1, 9.55], "O97": [1.67, 2.06, 0.46], "O98": [0.22, 6.46, 7.77], "O99": [3.47, 0.96, 2.28], "O100": [5.24, 5.3, 2.06], "O101": [5.68, 2.06, 7.62], "O104": [10.93, 8.13, 2.24], "Rh105": [2.25, 2.7, 2.18]}}, {"charge": "+1", "unpaired_electrons": 0, "carriers": "on or beside the defect", "lowest_of_the_charges_tried_at_fermi_levels": "above 0.44 eV and below 2.48 eV", "formation_energy_in_r2scan_ev": 4.13, "correction_included_in_hse06_ev": 0.42, "bonds_of_the_added_Rh": "O at 1.99, O at 2.00, O at 2.03, O at 2.04, O at 2.15, O at 2.17 Å", "other_minima": [{"uncorrected_energy_over_this_in_hse06_ev": 0.79, "unpaired_electrons": 2}], "unpaired_electrons_tried_in_either_method": [0, 2, 4], "starts": {"HSE06": 2, "r²SCAN": 19}, "largest_force_ev_per_angstrom": 0.014, "relaxed_positions_of_atoms_that_moved_over_0.15_angstrom": {"Al2": [3.53, 5.38, 2.48], "Al4": [11.0, 7.49, 4.25], "Al5": [8.59, 6.93, 9.38], "Al10": [0.94, 5.28, 6.78], "Al12": [5.62, 11.07, 3.34], "Al15": [4.9, 2.99, 4.24], "Al20": [1.14, 8.92, 1.46], "Al26": [2.16, 0.18, 3.15], "Al29": [6.99, 2.02, 6.32], "Al30": [5.31, 3.74, 1.29], "Mg34": [3.36, 8.27, 3.97], "Mg35": [9.71, 4.65, 3.23], "Mg38": [0.99, 10.13, 9.26], "Mg41": [8.34, 4.4, 0.38], "Mg42": [4.27, 10.17, 1.12], "Mg43": [0.6, 5.96, 1.0], "Mg44": [6.72, 3.43, 8.59], "O45": [10.58, 10.79, 4.57], "O46": [2.53, 9.42, 2.46], "O48": [1.75, 8.55, 10.29], "O49": [1.55, 8.14, 4.77], "O50": [3.51, 6.36, 3.95], "O52": [3.17, 3.87, 3.57], "O53": [4.88, 10.47, 7.19], "O54": [6.25, 4.33, 10.26], "O57": [11.35, 4.48, 1.98], "O58": [6.92, 0.52, 3.47], "O65": [1.16, 4.88, 9.95], "O66": [4.51, 8.41, 0.39], "O67": [2.69, 10.45, 5.18], "O70": [6.61, 3.06, 4.98], "O78": [9.18, 0.57, 9.02], "O79": [1.01, 5.5, 4.98], "O81": [0.46, 10.36, 0.8], "O82": [8.23, 2.86, 7.39], "O83": [9.92, 8.24, 5.59], "O86": [4.53, 1.28, 4.58], "O89": [9.71, 3.22, 10.46], "O91": [5.59, 2.66, 2.58], "O94": [2.56, 6.28, 1.34], "O95": [9.34, 6.53, 0.57], "O96": [6.81, 7.1, 9.56], "O97": [1.62, 1.96, 0.44], "O98": [0.23, 6.45, 7.77], "O99": [3.49, 0.93, 2.28], "O100": [5.25, 5.32, 2.08], "O101": [5.66, 2.08, 7.61], "O104": [10.93, 8.11, 2.23], "Rh105": [2.27, 2.73, 2.15]}}, {"charge": "0", "unpaired_electrons": 1, "carriers": "on or beside the defect", "lowest_of_the_charges_tried_at_fermi_levels": "above 2.48 eV and below 3.94 eV", "formation_energy_in_r2scan_ev": 5.92, "bonds_of_the_added_Rh": "O at 2.02, O at 2.02, O at 2.03, O at 2.08, O at 2.38 Å", "atoms_with_most_spin": [{"atom": "Rh105", "spin": 0.82}], "other_minima": [{"uncorrected_energy_over_this_in_hse06_ev": 0.31, "unpaired_electrons": 1}, {"uncorrected_energy_over_this_in_hse06_ev": 0.97, "unpaired_electrons": 3}], "unpaired_electrons_tried_in_either_method": [1, 3], "starts": {"HSE06": 3, "r²SCAN": 17}, "largest_force_ev_per_angstrom": 0.022, "relaxed_positions_of_atoms_that_moved_over_0.15_angstrom": {"Al2": [3.52, 5.42, 2.48], "Al4": [10.99, 7.49, 4.26], "Al10": [0.97, 5.29, 6.78], "Al12": [5.6, 10.96, 3.37], "Al15": [4.91, 2.99, 4.23], "Al20": [1.11, 8.9, 1.46], "Al26": [2.14, 0.2, 3.11], "Al29": [7.01, 2.06, 6.35], "Mg34": [3.34, 8.29, 3.98], "Mg38": [0.99, 10.13, 9.26], "O45": [10.57, 10.8, 4.58], "O46": [2.45, 9.4, 2.49], "O48": [1.72, 8.54, 10.28], "O49": [1.54, 8.13, 4.79], "O50": [3.51, 6.39, 3.96], "O52": [3.19, 3.93, 3.58], "O66": [4.47, 8.37, 0.42], "O67": [2.69, 10.45, 5.17], "O70": [6.62, 3.07, 5.0], "O73": [3.6, 3.9, 1.0], "O78": [9.18, 0.53, 8.99], "O79": [1.02, 5.5, 4.98], "O81": [0.44, 10.34, 0.79], "O82": [8.26, 2.88, 7.41], "O83": [9.93, 8.24, 5.62], "O86": [4.55, 1.29, 4.58], "O97": [1.68, 1.93, 0.44], "O98": [0.3, 6.48, 7.78], "O99": [3.58, 0.73, 2.31], "O101": [5.7, 2.12, 7.64], "O104": [10.89, 8.1, 2.24], "Rh105": [2.36, 2.77, 2.14]}}, {"charge": "−1", "unpaired_electrons": 0, "carriers": "on or beside the defect", "lowest_of_the_charges_tried_at_fermi_levels": "above 3.94 eV", "formation_energy_in_r2scan_ev": 8.97, "correction_included_in_hse06_ev": 0.07, "bonds_of_the_added_Rh": "O at 2.01, O at 2.11, O at 2.12, O at 2.29, Al at 2.55 Å", "other_minima": [{"uncorrected_energy_over_this_in_hse06_ev": 0.37, "unpaired_electrons": 2}], "unpaired_electrons_tried_in_either_method": [0, 2, 4], "starts": {"HSE06": 2, "r²SCAN": 18}, "largest_force_ev_per_angstrom": 0.022, "relaxed_positions_of_atoms_that_moved_over_0.15_angstrom": {"Al15": [4.94, 2.85, 4.19], "Al28": [11.34, 3.84, 11.04], "O52": [2.45, 4.58, 3.36], "O70": [6.57, 3.0, 5.09], "O86": [4.56, 1.15, 4.57], "O88": [1.12, 1.4, 3.3], "O90": [4.39, 4.19, 5.29], "O91": [5.73, 2.77, 2.58], "O97": [1.7, 1.78, 0.52], "Rh105": [2.88, 2.73, 2.69]}}]}